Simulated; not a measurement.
{"formula": "CaAl2C2", "space_group": "P-3m1", "property": "relaxed structure and formation energy", "method": {"name": "r²SCAN", "program": "dft", "known_error": "On alloys and other crystals with few anions or none in our tests, it missed measured formation enthalpies by 0.05 eV per atom and volumes by 1.5% on average. Its competing phases and elements may have used one too. Put on one zero, their energies agreed within 0.13 meV per atom in nine of ten, but about one magnetic run in fifty ended in another state."}, "notes": ["A learned potential took the relaxation's first steps, and DFT finished it. No distortion of lower symmetry was looked for, except any that an order of spins or orbitals brings, so the crystal may be unstable against one.", "The hull is built from a list of measured and predicted phases of these elements, in the same method. Most of those were relaxed by a learned potential and then loosely by DFT, which in a few left the potential's cell as it was.", "The formation energy is relative to fcc Ca, fcc Al and graphite.", "Our list of phases has no other structure of this formula, so none was compared.", "The gap in r²SCAN is typically 20 to 30% too narrow, by our tests."], "values": {"formation_energy_eV_per_atom": -0.356, "energy_above_hull_meV_per_atom": 0, "cohesive_energy_eV_per_atom": 5.25, "band_gap_eV": 1.12, "gap_is_direct": false, "least_direct_gap_eV": 2.23, "density_g_per_cm3": 3.02, "volume_Å3_per_atom": 12.96, "magnetic_order": "none", "dimensions_of_bonding": 3, "is_polar": false, "nearest_neighbours_Å": {"Al–C": 2.05, "Ca–C": 2.69}, "neighbours": {"Ca": "6 C at 2.69 Å and 6 Al at 3.03 Å [CaC₆ octahedron, angles 80 to 100°]", "Al": "4 C (3 at 2.05 and 1 at 2.16 Å), 3 Al at 2.61 Å and 3 Ca at 3.03 Å [AlC₄ tetrahedron, angles 103 to 115°]", "C": "4 Al (3 at 2.05 and 1 at 2.16 Å) and 3 Ca at 2.69 Å"}, "shortest_distances_of_other_pairs_Å": {"Ca–Ca": 3.46}, "lowest_mixture_of_other_formulas": [{"formula": "Al4C3", "space_group": "R-3m", "share_of_atoms": 0.467, "formation_energy_eV_per_atom": -0.22, "structure_is_from": "the Materials Project"}, {"formula": "Ca2C3", "space_group": "C2/m", "share_of_atoms": 0.333, "formation_energy_eV_per_atom": -0.28, "structure_is_from": "our own calculations"}, {"formula": "CaAl2", "space_group": "Fd-3m", "share_of_atoms": 0.2, "formation_energy_eV_per_atom": -0.363, "structure_is_from": "the Materials Project"}], "energy_above_that_mixture_meV_per_atom": -87}, "structure": {"cell": {"a": 3.461, "c": 6.248}, "sites": [["Ca", "1a", 0, 0, 0], ["Al", "2d", "1/3", "2/3", 0.3651], ["C", "2d", "1/3", "2/3", 0.7108]], "relaxed_in": "r²SCAN", "before_relaxation": {"source": "a calculated one from the Open Quantum Materials Database", "space_group": "P-3m1", "cell": {"a": 3.474, "c": 6.246}, "sites": [["Ca", "1a", 0, 0, 0], ["Al", "2d", "1/3", "2/3", 0.3638], ["C", "2d", "1/3", "2/3", 0.7126]]}}, "notes_on_the_results": {"notes": ["Through its 6 C, Ca shares edges with 6 Ca and 6 Al, and corners with 12 Al. Through its 4 C, Al shares edges with 3 Ca and 3 Al, and corners with 6 Ca and 6 Al (Al–C–Al 115°).", "The relaxed crystal is itself among the listed phases, one built by analogy with a form of MgAl₂C₂.", "No moments survive from a start with parallel spins.", "The band gap is indirect, from Γ to M. The least direct gap lies at a point near k = (0.48, 0, 0.21). Here k is in the reciprocal axes of the conventional cell."]}, "run_times": {"relaxation_and_ground_state": ["The learned potential PET-MAD, first guess at the structure, which DFT may not use (5 atoms): 15 s on 4 vCPUs (AMD EPYC).", "r²SCAN single point, 2 runs (5 atoms): 5 s (726 k-points) and 6 s (196 k-points, spin-polarised) on 4 vCPUs (AMD EPYC).", "r²SCAN relaxation (5 atoms, 196 k-points, 6 steps): 8 s on 4 vCPUs (AMD EPYC).", "r²SCAN single point with band energies, 3 runs (5 atoms, 196 k-points): from 5 s (bands at 12 k-points) to 7 s (bands at 118 k-points) on 4 vCPUs (AMD EPYC), summing to 18 s.", "Together these used 3.5 vCPU-minutes."]}}